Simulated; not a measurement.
{"property": "XPS core-level shifts at a defect", "host": "Hf₀.₅Zr₀.₅O₂ in hafnia's polar orthorhombic form, with Hf and Zr in alternate (001) planes", "formula": "HfZrO4", "space_group": "Pc", "defect": "Ta on a site of Hf next to Y on a site of Zr", "symbol": "Ta_Hf–Y_Zr(0)", "charge": 0, "series": ["Core-level shifts of Ta in Hf₀.₅Zr₀.₅O₂ in hafnia's polar orthorhombic form, with Hf and Zr in alternate (001) planes", "Core-level shifts of Y in Hf₀.₅Zr₀.₅O₂ in hafnia's polar orthorhombic form, with Hf and Zr in alternate (001) planes", "Core-level shifts of the host's atoms around a guest on a site of Hf next to Y on a site of Zr in Hf₀.₅Zr₀.₅O₂ in hafnia's polar orthorhombic form, with Hf and Zr in alternate (001) planes"], "method": "Every value is calculated by DFT, and not measured, in the plane-wave PAW program VASP 6.6.1. The cell has 144 sites, on a lattice from r²SCAN in our DFT code, with one mean-value k-point, a cutoff of 410 eV and the PAW files Hf_sv_GW, O, Ta_pv, Y_sv and Zr_sv. The start is the lowest state of this charge in an earlier search of many sites, shapes and spins, in r²SCAN and HSE06. Its relaxation is in the meta-GGA r²SCAN, as a closed shell. That state's bonds, charges and core levels are used to choose at most three atoms, within 5.5 Å of the defect. On that structure, r²SCAN, the screened hybrid HSE06 and the GGA PBEsol give each one's binding energy as the difference of two total energies (ΔSCF), without and with a whole core hole. Its electron leaves the cell, the valence electrons relax, and the atoms and the other core electrons are held. The hole has no spin, and there is no spin–orbit coupling. Such an energy holds a constant of the PAW file, so only its shift is given, from a reference in the same supercell. Our own code aligns each cell with the perfect one by its far atoms' core levels, and takes out the potential of a charged defect's images, as Kumagai and Oba's point charges (Phys. Rev. B 89, 195205) in the crystal's calculated static permittivity. Bader charges are from critic2, with the smooth valence density summed in the whole density's basins, so they can differ from all-electron ones. The warm-ups start from neutral atoms' density, which in a charged cell draws a harmless warning from VASP's mixer (BRMIX).", "definitions": "A positive shift is to a higher binding energy. It's that between two peaks of one sample, with one Fermi level, in the limit of few defects. A defect that moves the Fermi level also moves all the peaks together, which isn't counted. A charged defect's own potential is counted, with no screening by free carriers or by a nearby defect of the other sign. The initial-state part is from the Kohn–Sham core level in the ground state, and the screening part is the rest, which is negative where the electrons screen the hole better than at the reference. The final state is the one that an SCF with a closed shell reached, and there are no satellites, widths or intensities. Few atoms lie beside a dilute defect, so a shift doesn't show that its peak could be seen. A small v is a vacancy.", "lab_check": "This method missed its lab check, whose mark was a mean miss of 25%. On 36 shifts of a host's atom with one or two known bonds changed, r²SCAN's mean miss was 0.63 eV, or 56% of the measured shifts' mean size (59% in HSE06 and 52% in PBEsol). Of the 34 that were measured at 0.3 eV or more, it gave 33 the right sign and 1 almost no shift, but it gave the smaller shift of Si–H in silicon the wrong sign. All are lines of O, C, Si, Ge or As, so no metal's line was checked, and none was measured at a lone defect in a bulk crystal. They are of the same bond at a surface, at an interface or in a film, where its strain, screening and charge differ. Our shift was too large in 13 of the 14 where our defect was charged (mostly O–H), and too small in 15 of the 22 where it was neutral. On 6 shifts between two forms of a guest, mostly in heavily doped or implanted samples, r²SCAN's mean miss was 2.55 eV (89%), with every sign right. Most of that miss is from two shifts in SiO₂ between forms of opposite charge, which it made about 2.5 times too large.", "known_error": "In our tests in r²SCAN, a cell about twice as large moved 35 shifts at 16 charged defects by a mean 0.02 eV (1.5% of their mean size) and at most 0.08, and 12 shifts at 6 neutral ones by a mean 0.04 eV (6%) and at most 0.15, at a deep defect in silicon. A cutoff of 600 eV with harder PAW files for the light elements moved 20 shifts by a mean 0.01 eV (0.7%). Like atoms' core levels in the perfect cells differ by up to 0.04 eV, and mostly by under 0.01, so a shift of under 0.1 eV means little. Searching 61 defects again, with three times the random moves, found a lower state at 7 of their 183 stable charges (4%).", "notes": ["In our test on one pair of gas molecules, the frozen core of this PAW file for Ta made the Ta 4f shift 16% larger than all-electron ΔSCF's in PySCF."], "lines": [{"line": "Ta 4f", "atom": "Ta1", "which": "the defect's own Ta", "neighbours_in_r²SCAN": "7 O at 1.93 to 2.26 Å", "Bader_charge_in_r²SCAN_e": 2.93, "against": "the line of Ta_Hf(+1) in the same crystal", "shift_eV": {"r²SCAN": -0.23, "HSE06": -0.24, "PBEsol": -0.22}, "agreement_between_methods": "The three methods agree on the sign. They span 0.02 eV, or 9% of their mean size.", "parts_in_r²SCAN_eV": {"initial_state": -0.25, "screening": 0.02}, "alignment_and_images_included_in_r²SCAN_eV": -0.2, "reference_sites_in_r²SCAN": [{"neighbours": "7 O at 1.93 to 2.21 Å", "Bader_charge_e": 2.94}]}, {"line": "Y 3d", "atom": "Y2", "which": "the defect's own Y", "neighbours_in_r²SCAN": "8 O at 2.19 to 3.05 Å", "Bader_charge_in_r²SCAN_e": 2.25, "against": "the line of Y_Hf(-1) in the same crystal", "shift_eV": {"r²SCAN": 0.27, "HSE06": 0.27, "PBEsol": 0.26}, "agreement_between_methods": "The three methods agree on the sign. They span 0.01 eV, or 4% of their mean size.", "parts_in_r²SCAN_eV": {"initial_state": 0.26, "screening": 0.01}, "alignment_and_images_included_in_r²SCAN_eV": 0.07, "reference_sites_in_r²SCAN": [{"neighbours": "7 O at 2.16 to 2.35 Å", "Bader_charge_e": 2.24}]}, {"line": "O 1s", "atom": "O4", "which": "the O whose bonds the defect changes most, or one of several such, which is on or near a site of its own, 2.0 Å from the nearest part of the defect", "neighbours_in_r²SCAN": "1 Ta at 1.96 Å, 1 Zr at 2.16 Å and 1 Y at 2.19 Å", "Bader_charge_in_r²SCAN_e": -1.28, "against": "the line of O on the same kind of site in the perfect crystal", "shift_eV": {"r²SCAN": 0.08, "HSE06": 0.09, "PBEsol": 0.08}, "shift_from_the_mean_line_of_all_its_sites_eV": {"r²SCAN": -0.14, "HSE06": -0.14, "PBEsol": -0.15}, "agreement_between_methods": "The three methods agree that it's within 0.1 eV of zero. They span 0.01 eV.", "parts_in_r²SCAN_eV": {"initial_state": 0.07, "screening": 0.01}, "alignment_and_images_included_in_r²SCAN_eV": -0.11, "reference_sites_in_r²SCAN": [{"share": 0.25, "neighbours": "2 Hf at 2.12 to 2.24 Å and 2 Zr at 2.15 to 2.26 Å", "Bader_charge_e": -1.34, "shift_from_the_mean_eV": 0.21}, {"share": 0.25, "neighbours": "2 Hf at 2.13 to 2.25 Å and 2 Zr at 2.13 to 2.26 Å", "Bader_charge_e": -1.34, "shift_from_the_mean_eV": 0.23}, {"share": 0.25, "neighbours": "2 Hf at 2.04 to 2.13 Å and 1 Zr at 2.17 Å", "Bader_charge_e": -1.32, "shift_from_the_mean_eV": -0.22}, {"is_this_atom's": true, "share": 0.25, "neighbours": "2 Zr at 2.04 to 2.16 Å and 1 Hf at 2.13 Å", "Bader_charge_e": -1.32, "shift_from_the_mean_eV": -0.22}]}], "structure_in_r²SCAN": {"shape": "One Ta lies on a 7-fold site of Hf, with 7 O at 1.93 to 2.26 Å. One Y lies on a 7-fold site of Zr, with 8 O at 2.19 to 3.05 Å. Those two atoms are 3.73 Å apart.", "largest_force_eV_per_Å": 0.02, "triplet_above_the_closed_shell_at_this_structure_and_k_point_eV": 4.42, "nearest_and_most_shifted_atoms": {"columns": "atom, x, y and z (Å from the defect's middle), Bader charge (e), and initial-state shift (eV; O 1s, Ta 4f and Y 3d) from its own site in the perfect crystal, or for one of the defect's own atoms from its reference", "rows": ["Ta1 0.158 -1.335 -1.296 +2.93 -0.25", "Y2 -0.158 1.335 1.296 +2.25 +0.26", "O3 -0.726 0.242 -1.964 -1.26 +0.56", "O4 0.669 -0.471 0.382 -1.28 +0.07", "O5 1.134 -2.645 -2.511 -1.30 +0.38", "O6 -1.177 -2.314 -0.075 -1.31 +0.24", "O7 1.848 -0.344 -1.975 -1.30 +0.28", "O8 1.254 2.432 2.598 -1.35 -0.30", "O9 -1.426 -2.295 -2.528 -1.33 +0.12", "O10 1.398 -2.749 -0.045 -1.32 +0.03", "O11 -0.825 0.314 3.220 -1.33 -0.26", "O12 -2.040 0.333 0.486 -1.32 -0.23", "O13 -1.313 2.794 -0.055 -1.36 -0.31", "O14 -1.475 2.766 2.594 -1.35 -0.20", "O15 1.446 2.418 -0.048 -1.34 -0.16", "O16 1.810 -0.264 2.992 -1.34 +0.07"]}, "references": {"Ta_Hf(+1)": "One Ta lies on a 7-fold site of Hf, with 7 O at 1.93 to 2.21 Å.", "Y_Hf(-1)": "One Y lies on a 7-fold site of Hf, with 7 O at 2.16 to 2.35 Å."}, "primitive_cell_Å": ["0.0000 5.0511 0.0000", "-0.0077 0.0000 5.0781", "5.2654 0.0000 -0.0080"], "supercell_matrix": [[-2, 1, -1], [1, -2, -1], [-1, -2, 1]], "nearest_image_Å": 12.5}, "run_times": ["r²SCAN relaxation in VASP, with core levels and a triplet's single point, 3 runs (144 atoms): 928 to 1,302 s each on 16 vCPUs (AMD EPYC, Intel Xeon).", "r²SCAN relaxation of the perfect cell in VASP, with core levels (144 atoms): 748 s on 16 vCPUs (AMD EPYC).", "r²SCAN single point in VASP, and its Bader charges in critic2, 4 runs (144 atoms): 177 to 432 s each on 16 vCPUs (AMD EPYC, Intel Xeon).", "r²SCAN single points without a core hole and with each, in VASP, from a semilocal warm-up, 4 runs (144 atoms): 476 to 1,231 s each on 16 vCPUs (AMD EPYC, Intel Xeon).", "HSE06 single point without a core hole, in VASP, from a semilocal warm-up, 4 runs (144 atoms): 1,276 to 1,587 s each on 16 vCPUs (AMD EPYC, Intel Xeon).", "HSE06 single point with a core hole, in VASP, from a semilocal warm-up, 9 runs (144 atoms): 953 to 1,777 s each on 16 vCPUs (AMD EPYC, Intel Xeon).", "PBEsol single points without a core hole and with each, in VASP, from a semilocal warm-up, 4 runs (144 atoms): 362 to 1,083 s each on 16 vCPUs (AMD EPYC, Intel Xeon).", "PBEsol single point without a core hole, in VASP, from a semilocal warm-up (144 atoms): 122 s on 16 vCPUs (AMD EPYC)."]}